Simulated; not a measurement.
{"formula": "MgNiO3", "space_group": "R-3", "property": "lattice thermal conductivity", "of": {"temperature_K": 600}, "method": {"name": "the phonons' Boltzmann equation with three-phonon, four-phonon and isotope scattering, and wave-like tunnelling between branches, on forces from r²SCAN+U", "program": "The DFT code, phono3py 4.13 and FourPhonon 1.3, with our own scripts for the force constants", "known_error": "In our test of r²SCAN near 300 K on 44 crystals that are bonded in three dimensions, it lay typically 13% above single crystals' measured values and 50% above polycrystals', and one in ten was off by a factor of 2."}, "notes": ["The crystal is taken as perfectly ordered, and any mixing of its elements on one kind of site, as in a solid solution, would usually lower the conductivity, and greatly if their masses differ widely.", "The conductivity is a mean over directions, for the perfect lattice as it is at 0 K, whether or not that survives to this temperature.", "The force constants were fitted to the forces in 142 randomly displaced supercells, with Born charges found by perturbation theory with r²SCAN+U.", "The strongest bonds set the cubic forces' share, which says little of a loosely held atom.", "The carriers' medians are weighted by the heat that each mode carries, and that of the free path needn't be the product of the other two. These medians follow whichever modes still carry the heat, so more scattering can raise them.", "Branches are counted from the lowest at each wavevector.", "The phonons' mesh has 1,089 wavevectors, and a listed mode's share of the heat is that of all its equivalent wavevectors together. The modes nearest Γ also stand for the longer waves that the mesh misses, so their shares, and those of the lowest frequencies, depend on the mesh.", "Tunnelling between branches is in the conductivity, and is left out of the shares of the heat and of the medians.", "The grains' walls are taken to scatter every phonon. The values by axis within one grain have the bulk crystal's tunnelling.", "Wavevectors q are in the reciprocal axes of the conventional cell.", "The remaining notes are on the crystal's structure and ground state.", "In a compound of low-spin Fe, Co or Ni without moments, the gap in r²SCAN+U can be too wide as well as too narrow."], "values": {"conductivity_W_per_m_K": 11, "conductivity_by_axis_W_per_m_K": {"a": 12, "b": 12, "c": 8.6}, "isotopically_pure_conductivity_W_per_m_K": 11, "conductivity_in_100_nm_grains_W_per_m_K": 7.9, "conductivity_by_axis_within_one_100_nm_grain_W_per_m_K": {"a": 8.9, "b": 8.9, "c": 6.0}, "frequency_below_which_heat_is_carried_in_100_nm_grains_cm-1": {"50%": 144, "90%": 325}, "percent_of_heat_by_the_lowest_three_branches_in_100_nm_grains": 72, "lattice_thermal_diffusivity_mm2_per_s": 2.8, "isochoric_heat_capacity_MJ_per_m3_K": 4.03, "heat_carriers": {"median_free_path_nm": 25, "median_speed_km_per_s": 4.4, "median_lifetime_ps": 4.6, "percent_of_heat_capacity_that_carries_half_the_heat": 1.0}, "frequency_below_which_heat_is_carried_cm-1": {"50%": 118, "90%": 299}, "percent_of_heat_by_frequency_cm-1": {"0 to 50": 7, "50 to 100": 37, "100 to 150": 21, "150 to 200": 14, "200 to 250": 6, "250 to 300": 5, "300 to 350": 5, "over 350": 5}, "percent_of_heat_by_branch": {"1": 21, "2": 29, "3": 29, "4": 3, "5": 3, "6": 3, "7 to 30": 12}, "modes_that_carry_the_most_heat": [{"branch": 3, "at": "q = (1/11, 0, 0)", "equivalent_wavevectors": 6, "frequency_cm-1": 61, "speed_km_per_s": 8.4, "lifetime_ps": 34, "percent_of_heat": 9.0}, {"branch": 2, "at": "q = (1/11, 0, 0)", "equivalent_wavevectors": 6, "frequency_cm-1": 34, "speed_km_per_s": 4.7, "lifetime_ps": 42, "percent_of_heat": 3.5}, {"branch": 1, "at": "q = (0, 1/11, 1/3)", "equivalent_wavevectors": 6, "frequency_cm-1": 50, "speed_km_per_s": 4.6, "lifetime_ps": 42, "percent_of_heat": 3.3}, {"branch": 2, "at": "q = (1/11, 0, 1/3)", "equivalent_wavevectors": 6, "frequency_cm-1": 51, "speed_km_per_s": 4.6, "lifetime_ps": 33, "percent_of_heat": 2.6}, {"branch": 3, "at": "q = (0, 0, 1/3)", "equivalent_wavevectors": 2, "frequency_cm-1": 64, "speed_km_per_s": 7.6, "lifetime_ps": 24, "percent_of_heat": 2.4}, {"branch": 3, "at": "q = (1/11, 1/11, 0)", "equivalent_wavevectors": 6, "frequency_cm-1": 105, "speed_km_per_s": 8.1, "lifetime_ps": 9.7, "percent_of_heat": 2.0}, {"branch": 2, "at": "q = (0, 1/11, 1/3)", "equivalent_wavevectors": 6, "frequency_cm-1": 53, "speed_km_per_s": 4.7, "lifetime_ps": 18, "percent_of_heat": 1.5}, {"branch": 2, "at": "q = (1/11, 1/11, 0)", "equivalent_wavevectors": 6, "frequency_cm-1": 59, "speed_km_per_s": 4.7, "lifetime_ps": 22, "percent_of_heat": 1.4}], "heat_capacity_weighted_anharmonic_linewidth_percent_of_frequency": 1.7, "cubic_forces_at_classical_thermal_displacements_percent_of_harmonic": 17, "four_phonon_percent_of_heat_carrying_phonons_scattering": 7, "tunnelling_percent_of_conductivity": 4}, "structure": {"cell": {"a": 4.879, "c": 13.52}, "sites": [["Mg", "6c", 0, 0, 0.1393], ["Ni", "6c", 0, 0, 0.3396], ["O", "18f", 0.0182, 0.3778, 0.923]], "relaxed_in": "r²SCAN+U (U = 2.4 eV on Ni)", "starting_structure": "a guess, made by putting other elements into another crystal's structure, and relaxing or resizing it with learned potentials"}, "ground_state": {"method": "r²SCAN+U", "program": "dft", "energy_above_hull_meV_per_atom": 78, "magnetic_order": "none"}, "notes_on_the_results": {"notes": ["The conductivity would be 7% higher without four-phonon scattering, and unchanged in the relaxation-time approximation.", "Our own correction for the longest sound waves, which phono3py's mesh samples poorly, gives 11% of the conductivity.", "Tunnelling isn't calculated again for the mean values without four-phonon scattering, with one isotope of each element and in grains, but is held at 0.49 W/(m K).", "By the fitted force constants, the lowest optical mode at Γ is 280 cm⁻¹, moving the atoms mostly along c, with 77% of its kinetic energy on Mg and 14% on Ni; and the lowest mode of the waves that double the cell, at q = (0, 0, 3/2), is 132 cm⁻¹, moving the atoms mostly perpendicular to c, with 60% of its kinetic energy on Ni and 35% on O.", "A separate calculation of its harmonic spectrum, by frozen waves, found no imaginary mode at its own wavevectors."]}, "run_times": {"this_property": ["Drawing of randomly displaced supercells: 2 s on 4 vCPUs (AMD EPYC).", "r²SCAN+U single point, 118 runs: from 12 s (30 atoms, 18 k-points) to 30 s (50 atoms, 12 k-points) on 4 vCPUs (AMD EPYC), summing to 40 min.", "r²SCAN+U single point, 28 runs: from 10 s (40 atoms, 24 k-points) to 32 s (50 atoms, 16 k-points) on 16 vCPUs, summing to 6.7 min.", "r²SCAN+U DFPT permittivity and Born charges with their ground state (10 atoms, 196 k-points, 256-point k-mesh for the field's response in a reduced basis, 840-point k-mesh for the sum of the electric susceptibility): 3.0 min on 16 vCPUs (AMD EPYC).", "phono3py and FourPhonon, phonon Boltzmann transport with three-phonon scattering and randomly sampled four-phonon processes, after a fit of force constants to given forces (10 atoms, 1,089 three-phonon q-points): 4.5 min on 16 vCPUs (AMD EPYC).", "Together these used 6.4 vCPU-hours."]}}